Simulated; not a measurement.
{"film": "CuAl", "face": "η₂-CuAl(001)", "precursor": "[CuCl]3", "co_reactants": ["AlH(CH3)2"], "about": "A calculated cycle of thermal atomic layer deposition (ALD), in growth on one face of the film itself, so it says nothing of nucleation on another material. Its values are calculated, and use a measurement only where they say so. The precursor and the process may never have been tried, and volatility wasn't calculated. * marks an adsorbed species, (g) a gas and (s) a solid. Formulas show which atoms are joined, and no multiple bonds.", "caveat": "In rev-vdW-DF2's tests of this slab with Cl, CO and an adatom, a finer k-mesh than the energies' moved an energy of adsorption by up to 0.02 eV (1.6%), a wider cell (where the site was the same) by 0.01 eV (1.1%), and more held layers by 0.05 eV (3.6%), where the percentages are of those energies' mean size. The film is taken to be this form of the crystal, though it may grow in another, or be amorphous.", "series": ["Thermal ALD on η₂-CuAl(001) with AlH(CH3)2, in which the metal's precursor changes", "Thermal ALD on η₂-CuAl(001) from [CuCl]3, in which the co-reactant changes", "Thermal ALD from [CuCl]3 and AlH(CH3)2, in which the film or its face changes"], "conditions": "[CuCl]3 at 10 Pa for 2 s, then AlH(CH3)2 at 100 Pa for 10 s, each followed by 5 s in vacuum. Single CuCl units are in equilibrium with larger molecules, which are taken to land as such units with no barrier. Single AlH(CH3)2 units are in equilibrium with larger molecules, which are taken to land as such units with no barrier.", "method": {"slab": "The slab was cut from the crystal at rev-vdW-DF2's lattice (a = 12.064, b = 4.085, c = 6.914 Å), and is 11.3 Å thick, with its lowest 70% of atoms held and Al and Cu outermost. That cell is monoclinic, with β = 124.9°. In rev-vdW-DF2 it had the lowest surface energy of 43 endings of 6 low-index faces that aren't polar, each in its smallest cell, at chemical potentials midway between those of the film's equilibria with its two neighbouring solids.", "dft": "Plane-wave PAW DFT in our DFT code. Each adsorbed fragment and each step was calculated alone on a slab about 11 to 14 Å wide. Learned potentials proposed poses and paths, and rev-vdW-DF2 gave the structures and the adsorbates' harmonic vibrations. r²SCAN+rVV10, optB88-vdW and RPBE are single points on those. optB88-vdW is close kin to rev-vdW-DF2, so their agreement shows little. RPBE has no dispersion, and can leave a molecule unbound on those structures, which acts as a false barrier to its landing, so its kinetics means little for bulky precursors.", "network": "The steps were listed by rule: the loss of each ligand, the scissions of small fragments, chosen transfers of H and of ligands, and the ways to volatile products. A step outside that list may be faster. A metal complex or silane that any of our cycles doses is taken only in the pose in which it lands, even where a step makes it on the face. Some have a form that is lower by 0.2 to about 2 eV, so such a step can be far too slow. No step here joins C* to C2*, which can matter. The co-reactant by itself runs on all this cycle's steps, which depend on the precursor's ligands, so its own deposit, and whether growth counts as self-limited, can differ greatly between cycles on one face.", "rates": "Harmonic transition-state theory, on the adsorbates' own modes less a saddle's lowest, with those under 50 cm⁻¹ raised to that, and ideal gases with their full entropy. There's no tunnelling, and equivalent paths count once. Diffusion and a molecule's landing in its adsorbed state are assumed to have no barrier. An atom joins or leaves a solid, with no barrier, as a bare adatom. On a flat face a lone one usually lies well above the solid, so the last ligand may leave more easily at a real step or island. A metal atom can also do so with one of the face's O, as at a kink, and in a further run with one halogen. Either can give etching, which may or may not be real. Where DFT's layers of a compound film's own elements, or of Al or Zn, gather into islands, atoms also pass straight between those and the solids, which can speed etching as well as growth, though a step's values are a lone adatom's. Other atoms first have to leave theirs.", "simulation": "Our own mean-field rate equations, with 15 sites a nm² and nothing fitted to measurements, ran from the clean face for up to 100 cycles. Residues can go on building up for thousands, so even a growth that isn't marked as still changing may later fall, or stop. By-products never return, one with a metal, Si or B but no C or H leaves no faster than its vapour pressure in that functional allows (where it isn't also a reactant, and the calculated solids and 100 Pa of O2 can make it up; RPBE's is often many powers of ten above the others', and can give false etching), and the face keeps its structure. In a cycle, residues stay on top and block the face, and a solid that their chemical potentials favour is only noted. The precursor was also run by itself, on the steps that all its cycles on this face share, and once more with its metal's carbides, nitrides, oxides and phosphides free to grow and one atomic layer of the film within reach. Any carbon of its own can also become graphite, with no barrier, in a third such run, and in no other. In those three its own O, and its N except on a nitride, are crowded as its other fragments are. No other solid has a surface of its own, so the model can miss the growth of an oxide that ends a real window. The cycles ended sooner only where they repeated exactly, or were very slow to integrate. Any others are marked as still changing if their deposit varied by over 5% plus 0.005 atoms a nm² in the last 30, unless they swing. A swing's mean can depend on the time steps. The metal and each calculated compound of the film's two elements can grow, with no barrier to nucleation or to mixing, though a bare metal atom reaches a compound only through its pure solid, and one atomic layer of the earlier film can react in each cycle, or in the whole of a reactant's run by itself. Many windows rest on that depth. Bare foreign adatoms that are under 1e-20 a site name no solid, unless the face also holds islands of them, or bare carbon chains.", "crowding": "A fragment's binding weakens as in DFT's layers of it, or of one with the same two or more atoms other than H, and steeply beyond the densest, which a small cell can make too sharp for a large ligand. Any other, and NH3, is raised by the layer's spreading pressure times its van der Waals footprint, and if it's volatile by at most its binding. Any attraction in DFT's layers is left out, unless single atoms gather into islands. A gas with a calculated vapour pressure counts as volatile above 1e-4 Pa, a sharp switch that can itself start or stop the growth. Only this cycle's own layers lend their curves, so another cycle on this face may crowd the same fragment differently. A molecule that may lie on top of the layer takes almost no room, so one that evaporates slowly can pile up past a layer. A metal complex's saddle is raised as its reactants are, and any other by the mean of its two sides. There are no hydrogen bonds between unlike species, so NH3 and H2O are hindered too much. In 5678 of our rev-vdW-DF2 calculations of a fragment or a saddle in a layer of another, made after this rule was chosen, the mean rise was 0.52 eV, and 0.80 eV by this rule, whose mean error was 0.50 eV (77% of the rises' mean size). 40% of those layers were of O, CO, Cl or F, and 75% on pure metals. A full layer can jam, since a step's products need their whole size in it, which can give a false lack of growth. Growth can be very sensitive to those sizes: making one residue 7% smaller cut one cycle's a hundredfold, and giving fragments that differ only in H their own sizes, in place of one, moved some onsets by over 200 K, in several functionals alike. The model also assumes that H crowds only H, that bare metal atoms crowd only each other, that a co-reactant's own O, N, halogen, Si, B, Al or Zn species crowd only each other (but for O beside a halide or oxide precursor), and that all the rest crowd each other. In DFT's layers those groups do crowd each other. The assumption stands in for a real layer's defects and for reactions on top of it, so the groups' amounts can add up to more than a real face holds. One further run has a single group."}, "checks_against_measurements": ["This model missed our pass mark against published processes (70% of each outcome right, and temperatures within 50 K, better than guessing their median and 75% in order). So did an earlier version, whose cases guided its changes. It ran at its own doses, on flat faces, and is fitted to no case, but wasn't built blind to any. Growth counted, self-limited or not, at any temperature that the paper tried, unless one foreign solid stayed favoured. The figures are rev-vdW-DF2's. Its new cases are too few for a pass. Of 6 processes that grew the metal, it grew it in 3, but all of those are just old cases with one more dose. In 6 that grew an oxide or a nitride, it grew no metal, but nothing else either. For 7 precursors, its temperatures of decomposition were a mean 219 K from the published ones (42% of the absolute temperature; +162 K with its sign), or 120 K (23%; +40 K) if their carbon can become graphite, against 85 K for guessing their median. Many of the published ones are only upper bounds, and one is disputed. On the old cases, which are no test of the changes, it grew the metal in 19 of the 24 that did (RPBE in 4, and rev-vdW-DF2 in 2 if every adsorbate crowds every other), and wrongly in 3 of the 11 that didn't. It was off by 78 K (16%; +58 K) in 18 lowest reported temperatures of growth, against 47 K for guessing, and by 267 K (50%; +255 K) in 8 of decomposition, or 126 K (24%; +37 K) with graphite, against 86 K. Temperatures outside 50 to 650 °C count as those ends, and without graphite 9 of the 15 precursors didn't decompose below 650 °C. Most of the processes that grew the metal burn the ligands of Ru, Rh or Ir, and none confirms the model's growth from a chloride, or of a silicide or an aluminide.", "The model also missed our pass mark on published processes for Co, Cu, Ni, Pt, W and four nitrides, with no silicide or aluminide among them. They were listed beforehand, but the model was then changed after runs on closely related cycles, and a few weren't calculated. In rev-vdW-DF2 it grew the metal in 13 of 15 that did (7 if every adsorbate crowds every other, and 4 in RPBE), though two of those were only a Cu precursor's own decomposition. The count stayed at 13 until more of nitrogen's steps were added, which made it 14, but that came after these results had been seen, so the gain is no test. It grew the metal in just 2 of 12 more that had been set aside as poorer tests. It grew a conducting nitride in 2 of 10 that did, and only from 450 °C. Of 28 that gave an oxide, another nitride or nothing, it wrongly grew the conductor in 11 (4 with that crowding), and nothing in 14. With O₂ or O₃ as the only co-reactant, all 12 processes of Co, Cu, Ni and W really gave oxides, but it gave the metal in 7. It was off by a mean 122 K (23% of the absolute temperature; +89 K with its sign) in 11 lowest reported temperatures of growth, most of all on the nitrides, against 79 K for guessing their median. In 11 temperatures of decomposition, many only bounds and none on Cu or Ni, it was off by 264 K (51%; +264 K), or 135 K (26%; +84 K) with graphite, against 66 K. Those figures count as 650 °C the 2 that didn't grow below that, and the 7 that didn't decompose (1 with graphite).", "Against the tabulated enthalpies of 26 whole reactions of 12 precursors (halides, carbonyls and RuO₄), for each molecule of precursor, the mean absolute error was 1.57 eV (47% of the mean size) in rev-vdW-DF2, 1.59 (47%) in r²SCAN+rVV10, 1.94 (57%) in optB88-vdW and 1.76 (52%) in RPBE. Every one was too far uphill in every method, so the methods' spread doesn't show this error. VASP repeated three of them in all but RPBE, and was a further 0.05 to 0.36 eV uphill (2% to 13% of the error). In rev-vdW-DF2, 93 differences between them of over 0.3 eV (5.1 on average) were 15% off, and 95% had the right sign. So rev-vdW-DF2 missed our pass mark (0.5 eV and 15%). For 3 that burn two precursors' ligands, the mean absolute error was 5.53 eV (8.9% of the mean size) in rev-vdW-DF2, 4.46 (7.1%) in r²SCAN+rVV10, 5.67 (9.1%) in optB88-vdW and 4.88 (7.8%) in RPBE. So rev-vdW-DF2 missed our pass mark (the same).", "Against 15 barriers of small molecules on Ru, Rh, Ir and NiAl, derived from measurements (three are those of functionals that match molecular beams, one of them RPBE), the mean absolute error was 0.41 eV (46% of the mean size) in rev-vdW-DF2, 0.50 (55%) in r²SCAN+rVV10, 0.35 (39%) in optB88-vdW and 0.16 (18%) in RPBE. On average rev-vdW-DF2 put the 7 from the gas 0.56 eV (77%) too low, the 5 splittings on the surface 0.29 eV (31%) too low and the 3 recombinations 0.28 eV (22%) too high. In rev-vdW-DF2, 29 differences between them of over 0.2 eV (0.87 on average) were 58% off, and 86% had the right sign. So rev-vdW-DF2 missed our pass mark (0.2 eV and 25%, with differences under 50% off and 85% right in sign). RPBE met it. Trends between faces are barely tested. No measured case had a halogen, a precursor or a large ligand, or was on Mo or a silicide.", "Against 9 binding energies of H, O and small molecules on Ru, Rh and Ir, derived from measurements, the mean absolute error was 0.33 eV (29% of the mean size) in rev-vdW-DF2, 0.49 (43%) in r²SCAN+rVV10, 0.33 (29%) in optB88-vdW and 0.29 (25%) in RPBE. In rev-vdW-DF2, all of them were too strong. RPBE's error is mostly that of NH₃ and two alkanes, which it binds too weakly or not at all. In rev-vdW-DF2, 7 differences between them of over 0.2 eV (0.61 on average) were 25% off, and 100% had the right sign. So rev-vdW-DF2 missed our pass mark (0.2 eV and 25%, with differences under 50% off and 85% right in sign). Trends between faces are barely tested. No measured case had a halogen, a precursor or a large ligand, or was on Mo or a compound."], "this_network": {"fragments": 46, "steps": {"with a saddle": 73, "with no saddle on their lowest proposed path": 1, "with an estimated top": 1, "dropped, since a fragment of theirs falls apart by itself": 1}, "layers": 11}, "how_steps_are_given": "Each functional's list is the reaction energy and the barrier (electronic, in eV), and log10 of the rate constant per second at 200, 300 and 400 °C. All are for the bare face, and count from reactants that lie apart, so crowding changes them. A rate is the constant times each reactant's coverage, and a landing's is for one site at its dose's pressure. The bonds and the prefactor are rev-vdW-DF2's, and the prefactor goes with the electronic barrier at 300 °C. The lists of fastest steps rank only scissions, chosen transfers and desorption, and not additions or most other reverse steps, which may be faster.", "cycle": {"simulation": "rev-vdW-DF2's at 50 °C", "outcome": "self-limited growth, off the film's composition; a dose converts or removes nearly all of the main solid within reach, so the amounts may depend on that assumed depth", "its last cycle's balance for each Cu atom, to two figures, without traces but with side reactions, which an endless supply of gas can make huge": "1.2 [AlH(CH3)2]2(g) + 0.056 AlH(CH3)2(g) + 0.057 [CuCl]3(g) + 0.21 [CuCl]4(g) → 0.11 Cu9Al4(s) + 1.3 Al(CH3)3(g) + 0.36 Al(CH3)2Cl(g) + 0.23 Al(CH3)Cl2(g) + 0.17 AlH(CH3)Cl(g) + 1.2 H2(g)", "route": "One closed route along that cycle's net flows, for one unit of Cu9Al4. Others run beside it, so its net reaction needn't be the balance.", "net": {"reaction": "21/2 [AlH(CH3)2]2(g) + 9/4 [CuCl]4(g) → Cu9Al4(s) + 8 Al(CH3)3(g) + 9 Al(CH3)2Cl(g) + 21/2 H2(g)", "electronic energy, and free energy at 200, 300 and 400 °C with each gas at 1 bar, in eV": {"rev-vdW-DF2": [-7.94, -18.49, -20.51, -22.54], "r²SCAN+rVV10": [-8.37, -18.92, -20.95, -22.97], "optB88-vdW": [-6.68, -17.23, -19.25, -21.28], "RPBE": [-6.82, -17.37, -19.4, -21.42]}, "agreement": "The functionals agree on the sign at 300 °C, where they differ by up to 1.70 eV, or 8% of its mean size.", "by_other_methods": {"about": "Enthalpy at 298 K, partly from measurement. The gases and the solid's free atoms are in each method, in Gaussians, with rev-vdW-DF2's vibrations. The atoms condense by their elements' measured enthalpies of sublimation (CRC Handbook, 2000), and a compound forms from its elements in rev-vdW-DF2. It has no spin–orbit coupling, whose lowering of a heavy atom would put deposition further downhill. No rate or simulation uses it. Against the tabulated enthalpies of 12 reductions of gaseous halides and oxides by H₂, the mean absolute error was 0.46 eV (20% of the mean size) in ωB97M-V, 0.55 (23%) in ωB97M(2) and 0.35 (15%) in CCSD(T). So ωB97M-V missed our pass mark (0.5 eV and 15%). On the 26 reactions by which the slabs' methods were checked, the mean absolute error was 0.72 eV (21% of the mean size) in ωB97M-V, 0.85 (25%) in ωB97M(2) and 0.32 (9.4%) in CCSD(T). On the 3 that burn ligands, the mean absolute error was 1.68 eV (2.7% of the mean size) in ωB97M-V, 1.68 (2.7%) in ωB97M(2) and 0.32 (2.1%) in CCSD(T) (on the 1 that gave a value). No scored case had Rh or Ir.", "enthalpy_at_25_°C_eV": {"CCSD(T)": -5.16, "ωB97M-V": -7.0, "ωB97M(2)": -4.99}}}, "doses": [{"dose": "[CuCl]3", "sum": "9/4 [CuCl]4(g) → 9 Cu(s) + 9 Cl*", "steps": [{"step": "[CuCl]4(g) → 4 CuCl*", "times": "9/4", "rev-vdW-DF2": [-6.27, 0.0, 3.5, 3.3, 3.1], "r²SCAN+rVV10": [-6.55, 0.0, 3.6, 3.4, 3.2], "optB88-vdW": [-6.44, 0.0, 3.5, 3.4, 3.1], "RPBE": [-4.56, 0.0, 3.3, 2.9, 2.6]}, {"step": "CuCl* → Cu* + Cl*", "times": "9", "rev-vdW-DF2": [0.21, 0.43, 8.0, 8.8, 9.3], "r²SCAN+rVV10": [0.41, 0.6, 6.1, 7.3, 8.0], "optB88-vdW": [0.14, 0.39, 8.4, 9.1, 9.6], "RPBE": [0.17, 0.48, 7.5, 8.4, 9.0], "bonds_at_the_saddle": "Cu–Cl 3.15 Å", "log10_prefactor": 12.6}, {"step": "Cu* → Cu(s)", "times": "9", "reaction_energy_eV": {"rev-vdW-DF2": -0.56, "r²SCAN+rVV10": -0.84, "optB88-vdW": -0.5, "RPBE": -0.47}}]}, {"dose": "AlH(CH3)2", "sum": "9 Cu(s) + 21/2 [AlH(CH3)2]2(g) + 9 Cl* → Cu9Al4(s) + 8 Al(CH3)3(g) + 9 Al(CH3)2Cl(g) + 21/2 H2(g)", "steps": [{"step": "[AlH(CH3)2]2(g) → 2 AlH(CH3)2*", "times": "21/2", "rev-vdW-DF2": [-1.96, 0.0, 4.8, 4.4, 2.9], "r²SCAN+rVV10": [-2.32, 0.0, 4.9, 4.8, 4.2], "optB88-vdW": [-1.93, 0.0, 4.8, 4.5, 3.1], "RPBE": [-0.69, 0.0, 4.7, 3.1, 1.2]}, {"step": "AlH(CH3)2* + Cl* → AlH(CH3)2Cl*", "times": "9", "rev-vdW-DF2": [0.04, 0.27, 9.0, 9.5, 9.9], "r²SCAN+rVV10": [0.15, 0.31, 8.6, 9.2, 9.6], "optB88-vdW": [-0.05, 0.28, 8.9, 9.5, 9.8], "RPBE": [-0.08, 0.44, 7.2, 8.0, 8.6], "bonds_at_the_saddle": "Al–Cl 3.24 Å", "log10_prefactor": 11.9}, {"step": "AlH(CH3)2Cl* → Al(CH3)2Cl* + H*", "times": "9", "rev-vdW-DF2": [0.03, 0.56, 6.2, 7.2, 7.9], "r²SCAN+rVV10": [-0.04, 0.6, 5.8, 6.9, 7.7], "optB88-vdW": [0.1, 0.6, 5.9, 6.9, 7.7], "RPBE": [0.17, 0.64, 5.4, 6.5, 7.3], "bonds_at_the_saddle": "Al–H 2.87 Å", "log10_prefactor": 12.2}, {"step": "Al(CH3)2Cl* → Al(CH3)2Cl(g)", "times": "9", "rev-vdW-DF2": [1.61, 1.61, 1.6, 4.4, 6.4], "r²SCAN+rVV10": [1.83, 1.83, -0.8, 2.5, 4.7], "optB88-vdW": [1.65, 1.65, 1.2, 4.1, 6.1], "RPBE": [0.77, 0.77, 10.6, 11.8, 12.7], "log10_prefactor": 18.6}, {"step": "AlH(CH3)2* → Al(CH3)2* + H*", "times": "8", "rev-vdW-DF2": [0.24, 0.68, 6.6, 7.8, 8.6], "r²SCAN+rVV10": [0.39, 0.74, 5.9, 7.2, 8.2], "optB88-vdW": [0.2, 0.74, 5.9, 7.2, 8.2], "RPBE": [0.26, 0.75, 5.8, 7.2, 8.1], "bonds_at_the_saddle": "Al–H 2.62 Å", "log10_prefactor": 13.7}, {"step": "AlH(CH3)2* → AlH(CH3)* + CH3*", "times": "4", "note": "Its lowest proposed path had no saddle. Any further barrier is the height of a pose on that path over the lowest one.", "rev-vdW-DF2": [-0.3, 0.2, 12.0, 12.5, 12.8], "r²SCAN+rVV10": [-0.08, 0.32, 10.7, 11.4, 11.9], "optB88-vdW": [-0.39, 0.14, 12.6, 13.0, 13.1], "RPBE": [-0.43, 0.09, 13.0, 13.1, 13.1], "log10_prefactor": 14.2}, {"step": "AlH(CH3)* → Al(CH3)* + H*", "times": "4", "rev-vdW-DF2": [0.35, 0.82, 5.1, 6.6, 7.7], "r²SCAN+rVV10": [0.52, 0.92, 4.0, 5.7, 6.9], "optB88-vdW": [0.3, 0.86, 4.7, 6.3, 7.4], "RPBE": [0.29, 0.81, 5.3, 6.7, 7.8], "bonds_at_the_saddle": "Al–H 2.55 Å", "log10_prefactor": 13.8}, {"step": "Al(CH3)* → Al* + CH3*", "times": "4", "rev-vdW-DF2": [-0.15, 0.39, 7.7, 8.5, 9.0], "r²SCAN+rVV10": [-0.12, 0.43, 7.3, 8.1, 8.7], "optB88-vdW": [-0.17, 0.39, 7.8, 8.5, 9.0], "RPBE": [0.01, 0.63, 5.2, 6.3, 7.1], "bonds_at_the_saddle": "Al–C 3.16 Å", "log10_prefactor": 11.9}, {"step": "Al(CH3)2* + CH3* → Al(CH3)3*", "times": "8", "rev-vdW-DF2": [0.28, 0.33, 8.5, 9.1, 9.6], "r²SCAN+rVV10": [0.12, 0.24, 9.6, 10.0, 10.3], "optB88-vdW": [0.32, 0.35, 8.4, 9.0, 9.5], "RPBE": [0.28, 0.32, 8.7, 9.3, 9.7], "bonds_at_the_saddle": "Al–C 2.78 Å", "log10_prefactor": 12.1}, {"step": "Al(CH3)3* → Al(CH3)3(g)", "times": "8", "rev-vdW-DF2": [1.25, 1.25, 5.7, 7.9, 9.4], "r²SCAN+rVV10": [1.51, 1.51, 2.9, 5.6, 7.4], "optB88-vdW": [1.26, 1.26, 5.6, 7.8, 9.3], "RPBE": [0.37, 0.37, 13.0, 13.1, 13.1], "log10_prefactor": 18.9}, {"step": "3 Cu(s) + Al* → Cu3Al(s)", "times": "3", "reaction_energy_eV": {"rev-vdW-DF2": -0.91, "r²SCAN+rVV10": -1.19, "optB88-vdW": -0.76, "RPBE": -0.98}}, {"step": "3 Cu3Al(s) + Al* → Cu9Al4(s)", "reaction_energy_eV": {"rev-vdW-DF2": -0.64, "r²SCAN+rVV10": -0.93, "optB88-vdW": -0.5, "RPBE": -0.7}}, {"step": "2 H* → H2*", "times": "21/2", "rev-vdW-DF2": [0.36, 0.85, 4.6, 6.1, 7.2], "r²SCAN+rVV10": [0.34, 0.98, 3.3, 5.0, 6.2], "optB88-vdW": [0.46, 0.93, 3.8, 5.4, 6.6], "RPBE": [0.26, 0.89, 4.3, 5.8, 6.9], "bonds_at_the_saddle": "H–H 0.97 Å", "log10_prefactor": 13.6}, {"step": "H2* → H2(g)", "times": "21/2", "rev-vdW-DF2": [0.05, 0.05, 12.0, 12.0, 11.9], "r²SCAN+rVV10": [0.05, 0.05, 12.1, 12.0, 11.9], "optB88-vdW": [0.06, 0.06, 11.9, 11.9, 11.8], "RPBE": [-0.01, 0.0, 12.7, 12.5, 12.4], "log10_prefactor": 12.4}]}]}, "competing_reactions": {"fastest_steps_of_each_reactant_and_ligand": {"CuCl*": [{"step": "Al(CH3)2* + CuCl* → Al(CH3)2Cl* + Cu*", "rev-vdW-DF2": [0.05, 0.31, 9.8, 10.3, 10.7], "r²SCAN+rVV10": [0.14, 0.24, 10.4, 10.9, 11.2], "optB88-vdW": [-0.01, 0.32, 9.6, 10.2, 10.6], "RPBE": [-0.01, 0.28, 10.1, 10.6, 10.9], "bonds_at_the_saddle": "Cu–Cl 2.57 Å, Al–Cl 3.17 Å", "log10_prefactor": 13.0}, {"step": "CuCl* → Cu* + Cl*", "values": "as above"}, {"step": "AlH(CH3)2* + CuCl* → AlH(CH3)2Cl* + Cu*", "rev-vdW-DF2": [0.25, 0.55, 6.4, 7.4, 8.1], "r²SCAN+rVV10": [0.56, 0.72, 4.6, 6.0, 6.9], "optB88-vdW": [0.1, 0.51, 6.8, 7.8, 8.4], "RPBE": [0.09, 0.71, 4.7, 6.0, 6.9], "bonds_at_the_saddle": "Cu–Cl 3.26 Å, Al–Cl 3.54 Å", "log10_prefactor": 12.3}, {"step": "CuCl* → CuCl(g)", "rev-vdW-DF2": [3.52, 3.52, -20.8, -14.4, -9.9], "r²SCAN+rVV10": [3.88, 3.88, -24.6, -17.5, -12.6], "optB88-vdW": [3.56, 3.56, -21.2, -14.7, -10.2], "RPBE": [2.84, 2.84, -13.5, -8.4, -4.8], "log10_prefactor": 16.6}], "AlH(CH3)2*": [{"step": "AlH(CH3)2* → AlH(CH3)* + CH3*", "values": "as above"}, {"step": "AlH(CH3)2* → Al(CH3)2* + H*", "values": "as above"}, {"step": "AlH(CH3)2* + CuCl* → AlH(CH3)2Cl* + Cu*", "values": "as above"}, {"step": "AlH(CH3)2* → AlH(CH3)2(g)", "rev-vdW-DF2": [1.75, 1.75, 0.3, 3.3, 5.5], "r²SCAN+rVV10": [2.03, 2.03, -2.7, 0.9, 3.4], "optB88-vdW": [1.75, 1.75, 0.3, 3.4, 5.5], "RPBE": [1.03, 1.03, 8.1, 9.8, 10.9], "log10_prefactor": 18.8}], "CH3*": [{"step": "CH3* → CH2* + H*", "rev-vdW-DF2": [0.47, 1.75, -4.9, -2.0, 0.1], "r²SCAN+rVV10": [0.65, 1.89, -6.4, -3.1, -0.9], "optB88-vdW": [0.37, 1.79, -5.3, -2.3, -0.1], "RPBE": [0.61, 1.88, -6.2, -3.0, -0.8], "bonds_at_the_saddle": "C–H 1.62 Å", "log10_prefactor": 13.5}, {"step": "CH3* → CH3(g)", "rev-vdW-DF2": [2.46, 2.46, -9.4, -5.0, -2.0], "r²SCAN+rVV10": [2.31, 2.31, -7.8, -3.7, -0.9], "optB88-vdW": [2.5, 2.5, -9.7, -5.3, -2.2], "RPBE": [2.09, 2.09, -5.4, -1.8, 0.8], "log10_prefactor": 16.6}]}, "the_precursor_alone": {"about": "One dose and purge of the precursor on the clean face at 400 °C, in rev-vdW-DF2's simulation.", "gases_given_off_less_taken_up_per_nm2": {"AlCl3(g)": 7.5, "[CuCl]3(g)": -7.1, "[CuCl]4(g)": -2.9, "CuCl(g)": -0.085}, "left_on_each_nm2": {"Cl*": 10, "Cu*": 8.2}, "one_of_its_routes": "[CuCl]3(g) → 3 Cu(s) + 3 Cl*", "steps": [{"step": "[CuCl]3(g) → 3 CuCl*", "rev-vdW-DF2": [-5.01, 0.0, 2.9, 3.3, 3.4], "r²SCAN+rVV10": [-5.26, 0.0, 2.6, 3.0, 3.3], "optB88-vdW": [-5.15, 0.0, 2.8, 3.2, 3.4], "RPBE": [-3.66, 0.0, 3.4, 3.5, 3.5]}, {"step": "CuCl* → Cu* + Cl*", "times": "3", "values": "as above"}, {"step": "Cu* → Cu(s)", "times": "3", "values": "as above"}]}, "by_thermodynamics": {"about": "Each reactant's most favourable overall reaction by itself or with the film, whatever its rate, among the calculated solids and this network's gases, by rev-vdW-DF2's free energy at 300 °C.", "[CuCl]3": {"reaction": "28/5 CuAl(s) + [CuCl]4(g) → 16/15 Cu9Al4(s) + 4/3 AlCl3(s)", "electronic energy, and free energy at 200, 300 and 400 °C with each gas at 1 bar, in eV": {"rev-vdW-DF2": [-6.67, -5.39, -5.14, -4.9], "r²SCAN+rVV10": [-7.5, -6.22, -5.97, -5.73], "optB88-vdW": [-6.84, -5.56, -5.31, -5.07], "RPBE": [-4.22, -2.94, -2.69, -2.45]}, "agreement": "The functionals agree on the sign at 300 °C, where they differ by up to 3.28 eV, or 69% of its mean size."}, "AlH(CH3)2": {"reaction": "AlH(CH3)2(g) → 1/4 Al4C3(s) + H2(g) + 5/4 CH4(g)", "electronic energy, and free energy at 200, 300 and 400 °C with each gas at 1 bar, in eV": {"rev-vdW-DF2": [-1.36, -1.75, -1.82, -1.89], "r²SCAN+rVV10": [-1.48, -1.88, -1.94, -2.01], "optB88-vdW": [-1.33, -1.72, -1.79, -1.85], "RPBE": [-0.99, -1.39, -1.45, -1.52]}, "agreement": "The functionals agree on the sign at 300 °C, where they differ by up to 0.49 eV, or 28% of its mean size."}}, "decomposition_in_the_gas": {"method": "Single points in Gaussian bases in our DFT code, on PBE0-D3(BJ) structures, for the single steps that a search with the learned potential OrbMol-v2 found likeliest. Saddles have transition-state theory's rates, and bonds that break without one a ceiling, from rejoining at every collision. The rates are for 10 Pa of the vapour in 100 Pa of N2, and are forward ones alone, so less is lost where the products rejoin. Surfaces, chains and routes of several steps aren't counted, and can be far faster. Against 5 measured rates of silanes' and aluminium alkyls' eliminations at high pressure, the rates were off by a mean factor of 18.1 in ωB97M-V, 19.8 in PBE0-D3(BJ) and 86.0 in r²SCAN-D4. As free-energy barriers, in ωB97M-V, 8 differences between them of over 0.2 eV (0.68 on average) were 29% off, and 100% had the right sign. So ωB97M-V missed our pass mark (tenfold, with differences under 50% off and 85% right in sign). No transition metal's rate was checked, nor the slowing at low pressure. These rates aren't in the simulation.", "[CuCl]3": {"fastest_at_400_°C": "CuCl → Cu + Cl", "doubts": ["These are the rates of the route through single CuCl alone, and neither the vapour's rate nor a ceiling on it: at 300 °C it's mostly oligomers, which may decompose far faster by themselves."], "log10 of the calculated channels' forward rate per second at 200, 300 and 400 °C": {"ωB97M-V": [-45.8, -35.2, -27.9], "PBE0-D3(BJ)": [-34.2, -27.0], "r²SCAN-D4": [-48.6, -37.5, -29.8], "ωB97M(2)": [-47.5, -36.6, -29.0]}, "notes_on_the_results": {"doubts": ["The splitting of Cu2Cl2 or Cu3Cl3 or Cu4Cl4 isn't counted as decomposition. In ωB97M-V, under 0.1% of the formula units in 10 Pa are single CuCl at 100 °C, and under 0.1% at 400 °C. The total lacks their reactions with each other, and the oligomers' own channels."]}}, "AlH(CH3)2": {"fastest_at_400_°C": "AlH(CH3)2 → AlH(CH3) + CH3", "log10 of a ceiling on the calculated channels' forward rate per second at 200, 300 and 400 °C": {"ωB97M-V": [-20.9, -14.0, -9.5], "PBE0-D3(BJ)": [-19.9, -12.5, -7.8], "r²SCAN-D4": [-18.8, -11.5, -6.9], "ωB97M(2)": [-21.1, -13.9, -9.3], "CCSD(T)": [-20.2, -13.2, -8.7]}, "notes_on_the_results": {"doubts": ["The splitting of Al2H2(CH3)4 or Al3H3(CH3)6 isn't counted as decomposition. In ωB97M-V, under 0.1% of the formula units in 10 Pa are single AlH(CH3)2 at 100 °C, and 99.9% at 400 °C. The total lacks their reactions with each other, and the oligomers' own channels."]}}}}, "simulated_growth": {"about": "Simulated every 25 °C. Growth is the metal's atoms a nm² in the last cycle, and counts from 0.15. It's unlimited, as in chemical vapour deposition, if it's over 30 or if a dose of the precursor by itself still deposits over a quarter as much after 200 to 1,900 s of it, on the shared steps, which lack any traps or routes that this cycle's add. That deposit may then still be changing, by tenfold or more. What one reactant deposits otherwise is named at about that share, and etching is a net loss of the metal. Such rates assume an endless supply of gas. Self-limited growth needn't be saturated, since the cycle may clear the residues that stop a reactant by itself. A window is where growth is self-limited, the metal's share of the deposit is within 9 at.% of the film's, the precursor doesn't go on depositing with its residues, and no foreign solid is named. One is named only if it's favoured at the end of every dose (in unlimited growth, of the precursor's), among the elements and the incomplete set of compounds, nearly all binary, that were calculated. The face also has to hold over one atom a nm² of each of its foreign elements, even if only in whole ligands, so a solid may be favoured within a window too. Of several, the one that gains most for each of its atoms is named, though another may be more stable. Where the cycles swing, and no solid passes that test in all of them, one that passes it in over half of them is named. All four functionals put every checked deposition from a halide, a carbonyl or RuO4 too far uphill, by about half of its enthalpy's mean size, so a lack of growth, or etching, may be false even where they agree.", "doubt": "For this halide the functionals may err downhill. rev-vdW-DF2's enthalpy of 1/4 [CuCl]4(g) → Cu(s) + 1/2 Cl2(g) at 25 °C is 0.72 eV, 28% under ωB97M-V's 1.00 (which uses the metal's measured sublimation), and optB88-vdW's is near it. So their growth, above all by the precursor alone, may be false or begin too cold. Any metal from the precursor by itself grows at this compound face's rates, though it would soon cover the face, so such growth may be false. AlCl3 leaves as fast as its vapour pressure in the model allows at 75 °C in optB88-vdW. That rate is an upper bound, and the pressure can be several powers of ten off, so any etching, onset or end of growth there is unsure. In rev-vdW-DF2 CuCl's dose is over 10,000 times its vapour pressure at 50 °C, so it would probably just condense there. The model doesn't let it, so any growth there may be false. In rev-vdW-DF2 at 50 to 400 °C a dose converts or removes nearly all of the main solid in the one layer within reach, so with a deeper reach it might go on. Near or below the simulated amounts of Cl*, DFT's layers rebuild the face or react, so their saturation is unsure, and a real face may go on reacting. Whether rev-vdW-DF2 has a window rests on which adsorbates are assumed to crowd each other.", "rev-vdW-DF2": {"outcomes": {"50 °C": "self-limited growth, off the film's composition; a dose converts or removes nearly all of the main solid within reach, so the amounts may depend on that assumed depth", "75 °C": "unlimited growth; a dose converts or removes nearly all of the main solid within reach, so the amounts may depend on that assumed depth", "100 to 625 °C": "unlimited growth, off the film's composition; a dose converts or removes nearly all of the main solid within reach, so the amounts may depend on that assumed depth; the co-reactant by itself, from the clean face, goes on depositing its own metal", "650 °C": "unlimited growth, off the film's composition, with solid C favoured; a dose converts or removes nearly all of the main solid within reach, so the amounts may depend on that assumed depth; the co-reactant by itself, from the clean face, goes on depositing its own metal"}, "°C": [100, 150, 200, 250, 300, 350, 400], "Cu in a cycle": [65, 79, 78, 79, 80, 80, 80], "Al in a cycle": [120, 1600, 19000, 160000, 840000, 3100000, 4400000], "Cu from the precursor alone": [0, 0, 0, 0, 0, 0, 0.012], "atoms from AlH(CH3)2 alone, in one dose after a long exposure of the clean face": [52, 1500, 19000, 160000, 840000, 3100000, 4400000], "where_the_layer_swings_from_cycle_to_cycle_so_that_the_last_ones'_mean_is_given": "100 °C"}, "r²SCAN+rVV10": {"outcomes": {"50 to 100 °C": "self-limited growth, off the film's composition", "125 °C": "self-limited growth, off the film's composition; a dose converts or removes nearly all of the main solid within reach, so the amounts may depend on that assumed depth", "150 °C": "unlimited growth; a dose converts or removes nearly all of the main solid within reach, so the amounts may depend on that assumed depth; the co-reactant by itself, from the clean face, goes on depositing its own metal", "175 to 650 °C": "unlimited growth, off the film's composition; a dose converts or removes nearly all of the main solid within reach, so the amounts may depend on that assumed depth; the co-reactant by itself, from the clean face, goes on depositing its own metal"}, "°C": [100, 150, 200, 250, 300, 350, 400], "Cu in a cycle": [18, 31, 74, 78, 79, 79, 80], "Al in a cycle": [1.6, 32, 340, 4600, 37000, 210000, 940000], "Cu from the precursor alone": [0.024, 0, 0, 0, 0, 0, 0], "atoms from AlH(CH3)2 alone, in one dose after a long exposure of the clean face": [0.27, 11, 300, 4600, 37000, 210000, 940000]}, "optB88-vdW": {"outcomes": {"50 °C": "self-limited growth, off the film's composition; a dose converts or removes nearly all of the main solid within reach, so the amounts may depend on that assumed depth", "75 °C": "unlimited growth, off the film's composition; a dose converts or removes nearly all of the main solid within reach, so the amounts may depend on that assumed depth", "100 °C": "unlimited growth; a dose converts or removes nearly all of the main solid within reach, so the amounts may depend on that assumed depth", "125 to 200 °C": "unlimited growth, off the film's composition; a dose converts or removes nearly all of the main solid within reach, so the amounts may depend on that assumed depth; the co-reactant by itself, from the clean face, goes on depositing its own metal", "225 to 250 °C": "unlimited growth, off the film's composition, with solid C favoured; a dose converts or removes nearly all of the main solid within reach, so the amounts may depend on that assumed depth; the co-reactant by itself, from the clean face, goes on depositing its own metal", "275 to 350 °C": "unlimited growth, off the film's composition; a dose converts or removes nearly all of the main solid within reach, so the amounts may depend on that assumed depth; the co-reactant by itself, from the clean face, goes on depositing its own metal", "375 to 650 °C": "unlimited growth, off the film's composition, with solid C favoured; a dose converts or removes nearly all of the main solid within reach, so the amounts may depend on that assumed depth; the co-reactant by itself, from the clean face, goes on depositing its own metal"}, "°C": [100, 150, 200, 250, 300, 350, 400], "Cu in a cycle": [54, 88, 88, 85, 86, 86, 86], "Al in a cycle": [54, 360, 4200, 38000, 220000, 790000, 2200000], "Cu from the precursor alone": [0, 0, 0, 0, 0, 0, 0], "atoms from AlH(CH3)2 alone, in one dose after a long exposure of the clean face": [9.0, 270, 4100, 38000, 220000, 790000, 2200000]}, "RPBE": {"outcomes": {"50 °C": "self-limited growth, off the film's composition", "75 °C": "growth; a dose converts or removes nearly all of the main solid within reach, so the amounts may depend on that assumed depth; the co-reactant by itself, from the clean face, goes on depositing its own metal", "100 to 650 °C": "unlimited growth, off the film's composition; a dose converts or removes nearly all of the main solid within reach, so the amounts may depend on that assumed depth; the co-reactant by itself, from the clean face, goes on depositing its own metal"}, "°C": [100, 150, 200, 250, 300, 350, 400], "Cu in a cycle": [30, 66, 69, 69, 68, 69, 69], "Al in a cycle": [61, 910, 7200, 33000, 130000, 210000, 210000], "Cu from the precursor alone": [0, 0, 0, 0, 0, 0, 0], "atoms from AlH(CH3)2 alone, in one dose after a long exposure of the clean face": [44, 880, 7200, 33000, 130000, 210000, 210000], "where_the_layer_swings_from_cycle_to_cycle_so_that_the_last_ones'_mean_is_given": "100 °C"}, "rev-vdW-DF2, if every adsorbate crowds every other": {"50 °C": "no growth of CuAl, with solid AlCl3 favoured", "75 °C": "no growth of CuAl", "100 to 125 °C": "self-limited growth, off the film's composition", "150 to 175 °C": "self-limited growth; a dose converts or removes nearly all of the main solid within reach, so the amounts may depend on that assumed depth", "200 °C": "growth, off the film's composition; a dose converts or removes nearly all of the main solid within reach, so the amounts may depend on that assumed depth; the co-reactant by itself, from the clean face, goes on depositing its own metal", "225 to 650 °C": "unlimited growth, off the film's composition; a dose converts or removes nearly all of the main solid within reach, so the amounts may depend on that assumed depth; the co-reactant by itself, from the clean face, goes on depositing its own metal"}, "rev-vdW-DF2, if a metal atom can join or leave the film with one halogen, as at a kink": {"50 °C": "self-limited growth, off the film's composition; a dose converts or removes nearly all of the main solid within reach, so the amounts may depend on that assumed depth", "75 °C": "unlimited growth; a dose converts or removes nearly all of the main solid within reach, so the amounts may depend on that assumed depth", "100 to 625 °C": "unlimited growth, off the film's composition; a dose converts or removes nearly all of the main solid within reach, so the amounts may depend on that assumed depth; the co-reactant by itself, from the clean face, goes on depositing its own metal", "650 °C": "unlimited growth, off the film's composition, with solid C favoured; a dose converts or removes nearly all of the main solid within reach, so the amounts may depend on that assumed depth; the co-reactant by itself, from the clean face, goes on depositing its own metal"}}, "one_simulated_cycle": {"about": "Cycle 33 of rev-vdW-DF2's simulation at 50 °C, on each nm². Only the largest amounts are given.", "doses": [{"dose": "[CuCl]3", "gases_given_off_less_taken_up": {"H2(g)": 5.0, "[CuCl]4(g)": -4.0, "AlH(CH3)Cl(g)": 3.3, "Al(CH3)2Cl(g)": 2.3, "[CuCl]3(g)": -1.1, "AlH(CH3)2(g)": 0.05, "Al(CH3)Cl2(g)": 0.03}, "left_after_its_purge": {"Cu*": 8.1, "Cl*": 5.6, "CH3*": 2.2, "Al(CH3)Cl2*": 1.6, "AlCl3*": 1.6, "H*": 0.3}, "change_in_solids": {"Cu(s)": 12, "Cu3Al(s)": 3.3, "Cu9Al4(s)": -1.1}}, {"dose": "AlH(CH3)2", "gases_given_off_less_taken_up": {"Al(CH3)3(g)": 25, "[AlH(CH3)2]2(g)": -24, "H2(g)": 18, "Al(CH3)2Cl(g)": 4.6, "Al(CH3)Cl2(g)": 4.5, "AlH(CH3)2(g)": -1.1, "[AlH(CH3)2]3(g)": -0.12}, "left_after_its_purge": {"AlH2(CH3)*": 5.4, "CH3*": 4.1, "AlH(CH3)*": 2.2, "H*": 0.55, "AlH(CH3)2*": 0.069}, "change_in_solids": {"Cu(s)": -12, "Cu3Al(s)": -3.3, "Cu9Al4(s)": 3.3, "CuAl(s)": 0.035}}]}, "simulated_window_up_to_400_°C": {"rev-vdW-DF2": "none", "r²SCAN+rVV10": "none", "optB88-vdW": "none", "RPBE": "none", "agreement": "No functional has one.", "rev-vdW-DF2, if every adsorbate crowds every other": "150 to 175 °C", "rev-vdW-DF2, if a metal atom can join or leave the film with one halogen, as at a kink": "none", "self-limited growth, without the window's other conditions": {"rev-vdW-DF2": "50 °C", "r²SCAN+rVV10": "50 to 125 °C", "optB88-vdW": "50 °C", "RPBE": "50 °C"}}}